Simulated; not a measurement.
{"formula": "ZnS", "space_group": "F-43m", "property": "point defect", "of": {"defect": "Si on S's site"}, "method": {"name": "DD-RSH-CAM supercell at one k-point, with the atoms relaxed from where r²SCAN left them after a search in PBEsol, and corrected for its size, with r²SCAN's changes of energy in a larger supercell of 128 atoms", "program": "VASP 6.6.1, with our DFT code for the band gap and the permittivities, and pydefect 0.10.1 for the correction", "known_error": "This sort of defect wasn't checked systematically, but donors' levels deeper than 0.1 eV were 0.4 eV from measured ones on average, and anion vacancies' 0.2 eV; those tests had no larger supercell and no relaxation in the hybrid. This method failed a later check on impurities of many sorts, though it would have passed without the cases in Ge. It missed 6 of 24 measured levels, and we allowed at most a fifth. With each missed one put at a band edge, it was off by 19% of the gap on average, and a guess of mid-gap by 28%. That leaves out 82 more, which it hadn't settled or hadn't been run for. Of the 17 in hosts other than Ge it missed 3, and was off by 14%, against that guess's 25%."}, "notes": ["VASP then relaxed the perfect cell and eight of the defect's structures in DD-RSH-CAM, on the same lattice. The perfect cell's atoms hardly moved. The valence-band top is the perfect cell's highest level, moved by r²SCAN's step from its k-point to the true top, and the gap of 4.1 eV is DD-RSH-CAM's by our DFT code. DD-RSH-CAM's share of exact exchange falls from 100% at short range to 18% at long range, which is the inverse of the crystal's electronic permittivity, and is half way between at 0.4 Å.", "The remaining notes are on the crystal's structure and ground state.", "The gap in r²SCAN is typically 20 to 30% too narrow, by our tests."], "caution": "Some of these results are doubtful; see the notes after them.", "structure": {"cell": {"a": 5.39}, "sites": [["Zn", "4a", 0, 0, 0], ["S", "4c", 0.25, 0.25, 0.25]], "relaxed_in": "r²SCAN", "starting_structure": "a measured one from the Crystallography Open Database"}, "values": {"host_band_gap_eV": 4.09, "stable_charges": null, "transition_levels": [{"charges": "+4/+1", "above_valence_band_eV": null, "below_conduction_band_eV": null}, {"charges": "+1/0", "above_valence_band_eV": 1.72, "below_conduction_band_eV": 2.36}, {"charges": "0/-1", "above_valence_band_eV": 2.36, "below_conduction_band_eV": 1.73}, {"charges": "-1/-2", "above_valence_band_eV": 3.24, "below_conduction_band_eV": 0.85}], "capture_of_a_carrier": {"charge_before": -1, "captures": "hole", "zero_phonon_line_eV": 2.36, "relaxation_energy_eV": 0.5, "mean_phonon_energy_meV": 25, "huang_rhys_factor": 20.1, "classical_barrier_to_nonradiative_capture_eV": 1.73, "emission_peak_if_radiative_eV": 1.86, "emission_width_at_300_K_eV": 0.39}}, "ground_state": {"method": "r²SCAN", "program": "our DFT code", "energy_above_hull_meV_per_atom": 0, "magnetic_order": "none"}, "notes_on_the_results": {"notes": ["Charges from +4 to −2 were calculated, in a supercell of 54 atoms whose images lie 11.4 Å apart. There, at one mean-value k-point, away from Γ, VASP relaxed 26 defect structures with PBEsol, and then, with r²SCAN, the best at each charge that the defect held. A relaxation stops, often at its first step in the second functional, once it is predicted to gain under 4 meV more in the first or 8 meV in the second, and that gain is counted. One that runs out of steps may have up to 50 meV left. The size correction (after Kumagai and Oba) uses a static permittivity of 8.5.", "The study in r²SCAN has these doubts. The closed shell at a charge of +2 came out unstable beside a stable open one, from whose structure it wasn't started. So a lower form or spin of it may have been missed, and its energy and levels aren't settled. The hybrid started only from its structures, so a level beside a charge of +2 isn't settled here either.", "With r²SCAN, VASP also relaxed the states that are stable or nearly so in a larger supercell, of 128 atoms whose images lie 15.2 Å apart, and corrected them likewise. That changed their energies by −0.09 eV at +4, −0.05 eV at +3, +0.02 eV at +2, −0.03 eV at +1, +0.11 eV at 0, +0.05 eV at −1 and −0.08 eV at −2. DD-RSH-CAM wasn't run in that cell, and its energies at those charges are given the same changes. A still larger cell might move a level by up to as much again, either way.", "As the Fermi level rises through the gap, the defect's charge seems to go from +4 to +1, then 0, then −1, then −2. (+4/+1) isn't settled, and came out 1.17 eV above the valence-band top and 2.91 eV below the conduction-band bottom. It takes more than one electron at once (negative U), and there the charge +3 lies 0.00 eV higher and +2 lies 0.37 eV higher. (+1/0) lies 1.72 eV above the valence-band top and 2.36 eV below the conduction-band bottom. (0/−1) lies 2.36 eV above the valence-band top and 1.73 eV below the conduction-band bottom. (−1/−2) lies 3.24 eV above the valence-band top and 0.85 eV below the conduction-band bottom.", "Counting from the valence-band top, the study from r²SCAN's energies, in HSE06's gap of 3.4 eV, has (+4/+3) at 0.57 eV; (+3/+1) at 0.59 eV; (+1/0) at 1.08 eV; (0/−1) at 1.76 eV; (−1/−2) at 2.64 eV. That puts (+4/+3) 2.80 eV, (+3/+1) 2.78 eV, (+1/0) 2.29 eV, (0/−1) 1.61 eV and (−1/−2) 0.73 eV below HSE06's conduction-band bottom. Not all of that study's levels are settled.", "At a charge of −2, it has 4 Zn at 2.27 Å, where S had 4 Zn at 2.33 Å. At a charge of −1, with one unpaired electron and 53% of the atoms' spin on one Si and one Zn, it has 4 Zn at 2.30 to 2.39 Å, where S had 4 Zn at 2.33 Å. At a charge of 0, with two unpaired electrons and 41% of the atoms' spin on one Si, it has 4 Zn at 2.37 to 2.52 Å, where S had 4 Zn at 2.33 Å. At a charge of +1, with three unpaired electrons and 46% of the atoms' spin on one Si, it has 4 Zn at 2.58 Å, where S had 4 Zn at 2.33 Å. At a charge of +4, it has 3 S at 2.21 to 2.27 Å, where S had 4 Zn at 2.33 Å (of which 4 Zn are now 2.79 to 4.76 Å away), and lies 2.0 Å off the site.", "At a charge of +2 it can rearrange, but the best such structure that was found misses being stable by 0.37 eV where it comes nearest: it has 1 S at 2.15 Å and 2 Zn at 2.46 to 2.61 Å, where S had 4 Zn at 2.33 Å (of which 2 Zn are now 2.71 Å away), and lies 0.7 Å off the site, and one S atom has moved 1.0 Å towards the defect's site.", "The defect's own relaxation in DD-RSH-CAM gained 0.03 eV at +4, 0.03 eV at +3, 0.08 eV at +2, 0.05 eV at +1, 0.03 eV at 0, 0.02 eV at −1 and 0.00 eV at −2.", "At a charge of −1 the defect can capture a hole from the valence-band top, which frees 2.36 eV. The atoms then move, by 4.0 amu^½ Å in mass-weighted distance, and give 0.50 eV to phonons, so the emission peaks at 1.86 eV. Of that relaxation, 0.13 eV is the correction for the cell's size, mostly for the ions' polarisation beyond it. The motion and its forces are only those within the cell. By the forces that set off that motion, the phonons' mean energy is 25 meV, and so the Huang–Rhys factor is 20. That makes the band 0.26 eV wide at half its height in the cold, and 0.39 eV at 300 K. The two states' parabolas cross 1.7 eV up, which is the classical barrier to capture without light. Any error in DD-RSH-CAM's gap passes into these energies. Stiff modes rule the phonons' mean energy, so the Huang–Rhys factor is a lower bound. This hybrid's light wasn't checked against measurement.", "No charge more positive than +4 was calculated, though it may reach one, so a level may be missing. Each charge's spin was chosen at a k-point that splits degenerate levels, and in PBEsol unless another came close there, so a higher one may be the true one. At a charge of +4 it has moved so far that it is really an interstitial beside a vacancy. Only the nearest neighbours are listed, so longer bonds may be left out.", "In r²SCAN another spin lay about as low at a charge of +1. The hybrid wasn't run with that spin, so such a charge may be more stable than it seems here.", "This defect has no settled list of stable charges in r²SCAN, HSE06 or DD-RSH-CAM, so the functionals aren't compared on those, or on whether it has donor or acceptor levels. Of the levels that can be compared, (+1/0) differs most: r²SCAN, HSE06 and DD-RSH-CAM put it 32%, 35% and 42% of the way up their gaps, and differ by 10% of the gap. Levels that aren't settled in r²SCAN, HSE06 or DD-RSH-CAM are left out of this comparison, and the functionals may differ more on those. These results aren't independent: each hybrid starts from r²SCAN's structures and spins and tries no other charge, and r²SCAN takes HSE06's band edges.", "Across a series of dopants on S's site in this crystal, r²SCAN, HSE06 and DD-RSH-CAM mostly agree on the trend of the levels that all three give as values. Among 5 dopants, 12 pairs of those levels have the same charges and lie at least 5% of the gap apart in some functional, and all three put 11 of these pairs in the same order. That leaves out any level that one of them doesn't settle, on which they may agree less."]}, "run_times": {"this_property": ["Our DFT code, r²SCAN DFPT permittivity and Born charges with their ground state (2 atoms, 7×7×7 k-mesh, further k-points of its own for the field's response): 6 s on 4 vCPUs (AMD EPYC).", "Our DFT code, RPA@r²SCAN dielectric matrix at one q-point with its ground state (2 atoms, 2×2×2 k-mesh, 351 empty bands, 150 eV screening cutoff): 2 s on 4 vCPUs (AMD EPYC).", "Our DFT code, DD-RSH-CAM single point (2 atoms, 6×6×6 k-mesh): 6 s on 16 vCPUs (AMD EPYC).", "Our DFT code, r²SCAN single point (2 atoms, 6×6×6 k-mesh): 4 s on 4 vCPUs (AMD EPYC).", "Our DFT code, HSE06 single point (2 atoms, 6×6×6 k-mesh): 4 s on 16 vCPUs (AMD EPYC).", "Our DFT code, r²SCAN single point with band energies (2 atoms, 432 k-points, bands at 4 k-points): 3 s on 4 vCPUs (AMD EPYC).", "Our DFT code, r²SCAN DFPT Γ-point phonons, permittivity and Born charges with their ground state (2 atoms, 7×7×7 k-mesh, further k-points of its own for the field's response): 7 s on 4 vCPUs (AMD EPYC).", "pydefect, finite-size charge corrections, 51 runs: 2 to 5 s each on 4 vCPUs, summing to 2.0 min.", "Its runs, timed or not, include those on the perfect crystal, and the semilocal search for the defect's structures."]}}